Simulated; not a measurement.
{"formula": "VO", "space_group": "Pmmn", "property": "surface energy and band edges", "of": {"face": "(1 0 1)", "termination": "VO, with VO at 0.14 Å beneath it as cut"}, "method": {"name": "r²SCAN+U (U = 1 eV on V) on a slab, with HSE06 for the band edges that are marked so", "program": "dft", "known_error": "Magnets with a gap are untested, and on ten faces of other crystals ionisation energies were on average 0.8 eV too low in r²SCAN and 0.4 eV off in HSE06, and up to 1.7 and 1.1 too low. No slab in those tests had a U."}, "notes": ["The slab was started in the crystal's magnetic order, and no other was tried at the face.", "The band edges are the crystal's own, and leave out the face's states in the gap.", "The moments are sizes, for each element's outermost atoms, however deep those lie. Each is within a sphere whose radius is about 0.4 of its atom's shortest bond, so a change in that bond at the face changes the value by that alone.", "The cut breaks 21.5 V–O (2.15 to 2.17 Å) bonds per nm², for the two new faces together.", "With a U, the d or f electrons at a face may have several states, and no other was sought.", "The slab is bare and stoichiometric. A learned potential (PET-OMat) chose its cut and starting positions, from which r²SCAN+U relaxed it, with its middle held. A reconstruction may have been missed.", "The remaining notes are on the crystal's structure and ground state.", "In our tests on oxides, the gap in r²SCAN with a U missed measured ones by 0.5 eV on average, and was about as often too wide as too narrow.", "r²SCAN+U can choose the wrong magnetic order, or give one to a crystal that really has none."], "caution": "Some of these results are doubtful; see the notes after them.", "values": {"surface_energy_J_per_m2": 1.37, "ionisation_energy_eV": 2.23, "electron_affinity_eV": -0.05, "ionisation_energy_hse06_eV": 2.59, "electron_affinity_hse06_eV": -0.57, "gap_at_face_eV": 0.83, "empty_surface_states_below_conduction_bottom_eV": 1.45, "tensile_surface_stress_averaged_over_directions_N_per_m": 2.3, "outer_atoms_move_out_from_slab_middle_A": {"O": -0.01, "V": -0.05}, "moment_within_spheres_of_topmost_atoms_μB": {"V": 2.2}, "their_moment_within_spheres_in_the_crystal_μB": {"V": 2.17}}, "structure": {"origin_choice": 2, "cell": {"a": 3.149, "b": 4.299, "c": 2.958}, "sites": [["V", "2a", 0.25, 0.25, 0.2146], ["O", "2b", 0.25, 0.75, 0.2818]], "relaxed_in": "r²SCAN+U (U = 1 eV on V)", "starting_structure": "a calculated one from the Materials Project", "slab": {"atoms": 64, "thickness_A": 17.2, "surface_cell": {"a": 4.3, "b": 8.64, "gamma": 90.0}}}, "ground_state": {"method": "r²SCAN+U", "program": "dft", "energy_above_hull_meV_per_atom": 0, "magnetic_order": "antiferromagnetic"}, "notes_on_the_results": {"notes": ["The lowest of the face's empty states lies only 1.40 eV under the vacuum level, and so may reach well outside the face.", "The remaining notes are on the crystal's structure and ground state.", "The crystal's relaxation began in space group P4/nmm with 4 atoms in the primitive cell, and didn't keep that symmetry.", "The lowest calculated mixture of competing phases rests on the fitted energy of V, with which that metal's compounds are usually off by 0.1 eV for each of its atoms, and seldom by over 0.3. Alloys and other metal-rich compounds of V are left out in r²SCAN+U, and one of them might lower the mixture."]}, "run_times": {"this_property": ["The learned potential PET-OMat, first guess at the structure, which DFT may not use (8 atoms): 8 s on 4 vCPUs (Intel Xeon).", "The learned potential PET-OMat, screening and relaxations of candidate slabs, 3 runs (at most 96 atoms): from 26 s (1 face) to 1.8 min (12 faces) on 16 vCPUs (AMD EPYC), summing to 2.7 min.", "r²SCAN+U relaxation in a fixed cell, 6 runs (spin-polarised, cell with vacuum): from 40 s (40 atoms, 8 k-points, 6 steps) to 2.5 min (80 atoms, 16 k-points, 2 steps) on 16 vCPUs (AMD EPYC), summing to 7.0 min.", "r²SCAN+U single point, 10 runs (spin-polarised): from 8 s (16 atoms, 200 k-points) to 3.3 min (88 atoms, 16 k-points, cell with vacuum) on 16 vCPUs (AMD EPYC), summing to 9.9 min.", "r²SCAN+U single point, 2 runs (8 atoms, spin-polarised): 11 s (448 k-points) and 14 s (368 k-points) on 4 vCPUs (AMD EPYC).", "r²SCAN+U single point with band energies, 3 runs (spin-polarised, cell with vacuum): from 1.9 min (64 atoms, 28 k-points, bands at 26 k-points) to 7.0 min (88 atoms, 16 k-points, bands at 20 k-points) on 16 vCPUs (AMD EPYC), summing to 12 min.", "r²SCAN+U single point with band energies (8 atoms, 108 k-points, bands at 1 k-point, spin-polarised): 6 s on 4 vCPUs (AMD EPYC).", "HSE06 single point with band energies (8 atoms, 108 k-points, bands at 7 k-points, spin-polarised): 25 s on 16 vCPUs (AMD EPYC).", "HSE06 single point, 3 runs (spin-polarised, cell with vacuum): from 3.9 min (40 atoms, 8 k-points) to 10 min (56 atoms, 9 k-points) on 16 vCPUs (AMD EPYC), summing to 19 min.", "Together these used 14 vCPU-hours.", "These runs were for 3 cuts of its faces together."]}}